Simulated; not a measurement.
{"formula": "Li2Pt", "space_group": "P6/mmm", "property": "surface energy and work function", "of": {"face": "(1 0 -1 0)", "termination": "Li, with Pt at 1.20 Å beneath it as cut"}, "method": {"name": "r²SCAN on a slab", "program": "dft", "known_error": "In our r²SCAN tests, work functions were 0.2 eV too low on average and up to 0.7 (37 faces of 16 crystals), and five elements' mean surface energies within 21% of measurement; compounds' are untested."}, "notes": ["The surface stress is rough: in our test on one face of a metal, it went from 0.8 to 1.9 N/m with the mesh and the thickness.", "The cut breaks 36.1 Li–Pt (2.75 Å) and 18.1 Li–Li (2.40 Å) bonds per nm², for the two new faces together.", "The slab is bare and stoichiometric. A learned potential (PET-OMat) chose its cut and starting positions, from which r²SCAN relaxed it. A reconstruction may have been missed, and no other thickness was tried.", "The values leave out spin–orbit coupling."], "structure": {"cell": {"a": 4.165, "c": 2.66}, "sites": [["Li", "2c", "1/3", "2/3", 0], ["Pt", "1b", 0, 0, 0.5]], "relaxed_in": "r²SCAN", "starting_structure": "a measured one from the Crystallography Open Database", "slab": {"atoms": 12, "thickness_A": 14.4, "surface_cell": {"a": 2.66, "b": 4.16, "gamma": 90.0}}}, "values": {"surface_energy_J_per_m2": 0.79, "work_function_eV": 2.7, "tensile_surface_stress_averaged_over_directions_N_per_m": 1.5, "outer_atoms_move_out_from_slab_middle_A": {"Li": 0.01}}, "ground_state": {"method": "r²SCAN", "program": "dft", "energy_above_hull_meV_per_atom": 0, "magnetic_order": "none"}, "run_times": {"this_property": ["The learned potential PET-OMat, first guess at the structure, which DFT may not use (3 atoms): 10 s on 4 vCPUs (Intel Xeon).", "The learned potential PET-OMat, screening and relaxations of candidate slabs, 3 runs (at most 112 atoms): from 29 s (1 face) to 3.1 min (11 faces) on 16 vCPUs, summing to 4.2 min.", "r²SCAN relaxation in a fixed cell (12 atoms, 126 k-points, cell with vacuum, 4 steps): 37 s on 4 vCPUs (Intel Xeon Platinum 8488C).", "r²SCAN single point, 3 runs: from 20 s (6 atoms, 2,688 k-points) to 30 s (12 atoms, 273 k-points, cell with vacuum) on 4 vCPUs, summing to 71 s.", "r²SCAN relaxation in a fixed cell, 3 runs (cell with vacuum): from 14 s (24 atoms, 70 k-points, 4 steps) to 23 s (48 atoms, 42 k-points, 3 steps) on 16 vCPUs (AMD EPYC), summing to 59 s.", "r²SCAN single point, 3 runs (cell with vacuum): from 15 s (21 atoms, 169 k-points) to 33 s (48 atoms, 84 k-points) on 16 vCPUs (AMD EPYC), summing to 69 s.", "r²SCAN single point, 2 runs (3 atoms): 15 s (5,376 k-points) and 23 s (5,239 k-points) on 4 vCPUs (AMD EPYC).", "Together these used 1.9 vCPU-hours.", "These runs were for 4 cuts of its faces together."]}}